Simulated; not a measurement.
{"title": "A matched pair for the selective deposition of Ru: Ru(EtCp)₂, with no inhibitor, on Ru(0001) and on fluorinated HfO₂", "precursor": "Ru(EtCp)₂ [bis(ethylcyclopentadienyl)ruthenium]", "co-reactant": "H₂ [hydrogen]", "series": ["Selective deposition: each precursor, with no inhibitor, on two surfaces. The first is bare Ru(0001), and the second is amorphous HfO₂ with 6.7 F per nm²", "Selective deposition: Ru(EtCp)₂ [bis(ethylcyclopentadienyl)ruthenium], with no inhibitor, on two surfaces. The first is bare Ru(0001), and the second is each member in turn"], "method": "Plane-wave PAW DFT, on periodic slabs. Learned potentials quenched any glass and proposed the poses and paths, and r²SCAN+rVV10 refined the lowest, so it gives the structures, bond lengths and charges. The other functionals' energies are single points on those structures, with hybrids only where the slab has a gap. A lower pose or path may exist, and only a few sorts of first reaction were searched.", "known_errors": "Such calculations failed our test of whether they predict a measured selectivity. A kinetic rule, which we fixed beforehand, turned their energies into a call of growth on one surface, on the other, or with no selectivity. It was right for 22 of 50 published cases (44%), where always saying “no selectivity” is right for 25. Of the 25 selective cases it got 6 and had 3 backwards, and it called 9 of the other 25 selective. Where all the functionals agreed it was right for 19 of 38. On 24 further cases it got 11, as does that same guess. This tests the slabs, the energies and that rule together, and says nothing of any one energy's accuracy. The simpler comparisons of rates that are given here weren't tested themselves, and neither they nor the methods' agreement should be read as a forecast of whether or where a film grows. Each surface is one small, ideal patch, which is taken to stay as it is. A rate is that of the most reactive site that was found, however scarce, so a face with few such sites can seem as reactive as one with many. Steps, grain boundaries, dirt, later reactions, the precursor's decomposition in the gas and the growth of nuclei are left out, so a ratio of first steps' rates isn't a film's selectivity. This method's transition states missed our check against measurements: r²SCAN+rVV10 put 18 of 19, mostly of small molecules on silicon and metals, lower against the gas than experiments do, and was off by 0.38 eV on average (76% of their mean size, or 3.7 decades in a rate at 250 °C), and rev-vdW-DF2 by 0.30 eV (59%). A second check judged r²SCAN+rVV10's mean errors by pass marks that we fixed beforehand. Its measurements are mostly of small molecules, and its desorptions mostly of weakly bound ones, near 200 K. The 55 free-energy barriers to desorption from metals were 22% off, mostly too high, which passes, but is no better than guessing one value for all (rev-vdW-DF2 was 30% off, mostly too low, and misses). Without Au and Ag r²SCAN+rVV10's error is 32%, which would miss. The 31 on bare oxides and graphite were 18% off, which passes (rev-vdW-DF2 was 29% off, and misses). The 20 prefactors of desorption were 1.5 decades off, mostly too high, which only just passes, but is no better than guessing one value for all. The 16 free-energy barriers to a first reaction on metals were 26% off, mostly too low, which misses (rev-vdW-DF2 was 26% off, mostly too low, and misses). The 14 free-energy barriers to a layer's decomposition on metals were 51% off, mostly too high, which misses, and is no better than guessing one value for all (rev-vdW-DF2 was 50% off, and misses). The worst was four times too high, in a perfect layer that left its fragments no free site, and 3 more layers gave no value. The 10 chances that a precursor reacts at a collision were 4.2 decades off, too high in 8, which misses, and is no better than guessing one value for all (rev-vdW-DF2 was 4.0 decades off, too high in 8, and misses). About half of those references are our estimates from the dose that saturates a face, whereas the calculation is for its best site. The 12 chances that H₂ or CH₄ reacts at a collision with a metal were 1.6 decades off, too high in 12, which passes (rev-vdW-DF2 was 1.0 decades off, too high in 10, and passes). The 43 full layers' densities were 27% off, which misses. On metals the outcome was right for 42 of 43 molecules that react on heating, and 18 of 27 that leave whole, which misses. Another 5 of its slowest cases hadn't ended. No rate was checked for a precursor of Mo, Ru or Hf, on a native oxide, or for any precursor on a layer. The fluorinated HfO₂ slab isn't in its lowest form. The values here count from the slab as it was prepared, unless they say otherwise.", "definitions": "Energies are electronic ones, in eV, with no zero-point term. A binding energy, a top and a reaction energy count from the surface and the molecule apart, and are negative where they lie lower. A reaction's top is its highest saddle, or what stands in for one, and its products may lie higher still. Its barrier is that top above the whole molecule's bound state, as it's given. No barrier was searched between that state and the gas or a path's start, so the desorption barrier is taken as the binding's size. A reaction's values are those of the site where its path was followed, and its product may lie lower at another. A table of the fastest reaction's rates takes each method's own fastest at each temperature. A star marks what is bound to the surface, and ·H a molecule or ligand that has taken up a hydrogen.", "rates": {"about": "Rates are by transition-state theory, from each named method's energies on r²SCAN+rVV10's structures, with a value for each temperature. The spread is the range of the methods' logarithms. rev-vdW-DF2 and optB88-vdW are close kin, so their agreement shows little. Gases are ideal, with their translation, rigid rotation, symmetry number and spin. Calculated vibrations are r²SCAN+rVV10's harmonic ones, of the whole molecule and of the surface's light atoms that it engages. A small imaginary one counts as real, and any under 50 cm⁻¹ is raised to that. Estimated vibrations come from a rule of ours, which turns a gas's rigid motions into soft vibrations and is fitted to calculated ones, so their prefactors are only typical ones. On 919 calculated states, most of them outside that fit, it misses the free energy's thermal part by 12% on average (about 13-fold in a rate at 280 °C), and by far more with bulky ligands, so it's shifted to match a like calculated state where there is one. Every site is taken to cover 0.2 nm², to match the calculated one, to ignore its neighbours and to trap each molecule that strikes it while it's empty. Desorption follows from that by detailed balance. “At once” marks a constant over kT/h, about 10¹³ s⁻¹, where this theory fails and no spread is given. A reaction's rate is how fast an unreacted site is converted for good, if that were its only reaction. A product can fall back until its by-product leaves, or until a further step uses it up, which is assumed to take a second. Only the time that a site spends unreacted is counted, so a rate can exceed that step's. An H atom that splits off an arriving molecule on a metal is assumed not to return. The rate includes the wait for a molecule, so it can't exceed the collisions, and methods that all reach that limit may still differ on the barrier. Tunnelling, other conformers and a weakly bound molecule's free gliding are left out, so the spread isn't the whole error. These are single steps on an ideal face, and not rates of growth.", "celsius": [150, 250, 350], "pressures_Pa": {"precursor": 10, "co-reactant": 100}}, "surfaces": {"Ru(0001)": {"is": "bare Ru(0001)", "work_function_eV": {"r²SCAN+rVV10": 5.15}}, "fluorinated HfO₂": {"is": "amorphous HfO₂ with 6.7 F per nm²", "note": "This is one patch of 1.2 nm² of one glass, whose sites differ from each other and from other patches'.", "slab's_band_edges_from_the_vacuum_eV": {"r²SCAN+rVV10": {"highest_filled": -7.09, "lowest_empty": -2.74}, "HSE06-D3(BJ)": {"highest_filled": -7.78, "lowest_empty": -2.34}}}}, "precursor_on_the_clean_surfaces": {"Ru(0001)": {"cell": "1.01 nm², 64 atoms before the gas, 3×3 k-points and 510 eV", "doubts": ["Some of these results are doubtful; see the notes after them."], "whole_molecule": {"held_by": "3 bonds between its Ru and the face's Ru and 5 bonds between its C and the face's Ru", "shortest_distances_Å": {"its Ru to the face's Ru": 2.56, "its C to the face's Ru": 2.14}, "its_most_stretched_bond": "Ru–C, by 114%", "bader_charge_of_the_bound_molecule_e": -0.38, "binding_energy_eV": {"r²SCAN+rVV10": -3.15, "rev-vdW-DF2": -2.7, "optB88-vdW": -2.62, "spread": "0.53 eV (17%)"}, "vibrations": "calculated", "desorption": {"log10_prefactor_per_second_at_250_C": 18.1, "log10_rate_constant_per_second": {"r²SCAN+rVV10": [-20.3, -13.0, -8.0], "rev-vdW-DF2": [-15.0, -8.6, -4.3], "optB88-vdW": [-14.0, -7.9, -3.7], "spread": [6.3, 5.1, 4.3]}}}, "fastest_reaction_by_r²SCAN+rVV10_at_250_C": {"equation": "Ru(EtCp)₂ → C₁₄H₁₇Ru* + H*, by C–H scission", "doubts": ["Its top is the highest structure on the lowest way through all that DFT's search calculated, and may be no true saddle.", "Some of these results are doubtful; see the notes after them."], "sort": "scission of one of its C–H bonds", "lengths_at_its_top_Å": {"C–H, parting": 1.44}, "bader_charge_of_the_gas's_atoms_at_its_end_e": -0.59, "vibrations": "calculated", "log10_prefactor_per_second_at_250_C": 13.0, "notes_on_the_results": {"doubts": ["An approximate top stands in for its transition state, so its rate is rough.", "On its path the molecule comes near its periodic image, so the values include that contact."]}}, "other_reactions": [{"equation": "Ru(EtCp)₂ → Ru(EtCp)* + EtCp*", "no_result": "DFT followed it, but its top, its product or its rate was unsound, so its values are left out. As calculated it wasn't clearly faster than those that are given, though it might be."}], "notes_on_the_results": {"doubts": ["The bound molecule comes within 2.3 Å of its periodic image, so its energy includes that contact.", "The bound molecule has a bond far longer than in the gas (Ru–C, by 114%), so it's only loosely called whole. Its binding, and the barriers that count from it, are those of a molecule that has already opened or partly come apart."]}}}, "co_reactant_on_the_clean_surface": {"Ru(0001)": {"cell": "1.01 nm², 64 atoms before the gas, 3×3 k-points and 510 eV", "doubts": ["Some of these results are doubtful; see the notes after them."], "whole_molecule": {"held_by": "2 bonds between its H and the face's Ru", "shortest_distances_Å": {"its H to the face's Ru": 1.7}, "its_most_stretched_bond": "H–H, by 28%", "bader_charge_of_the_bound_molecule_e": -0.07, "binding_energy_eV": {"r²SCAN+rVV10": -0.68, "rev-vdW-DF2": -0.51, "optB88-vdW": -0.43, "spread": "0.25 eV (37%)"}, "vibrations": "calculated", "desorption": {"log10_prefactor_per_second_at_250_C": 14.7, "log10_rate_constant_per_second": {"r²SCAN+rVV10": [7.1, 8.5, 9.5], "rev-vdW-DF2": [9.1, 10.2, 10.9], "optB88-vdW": [10.1, 11.0, 11.6], "spread": [3.0, 2.5, 2.1]}}}, "fastest_reaction_by_r²SCAN+rVV10_at_250_C": {"equation": "H₂ → H* + H*", "doubts": ["Some of these results are doubtful; see the notes after them."], "sort": "scission of its H–H bond", "lengths_at_its_top_Å": {"H–H, parting": 1.17}, "bader_charge_of_the_gas's_atoms_at_its_end_e": -0.56, "barrier_eV": {"r²SCAN+rVV10": 0.02, "rev-vdW-DF2": 0.03, "optB88-vdW": 0.04, "spread": "0.02 eV"}, "top_eV": {"r²SCAN+rVV10": -0.66, "rev-vdW-DF2": -0.48, "optB88-vdW": -0.38, "spread": "0.28 eV (42%)"}, "reaction_energy_eV": {"r²SCAN+rVV10": -1.38, "rev-vdW-DF2": -1.17, "optB88-vdW": -1.04, "spread": "0.34 eV (25%)"}, "vibrations": "calculated", "notes_on_the_results": {"doubts": ["By r²SCAN+rVV10 at 250 °C its H could return within a second, so its rate holds only if that H is carried off."]}}, "log10_rate_of_the_fastest_reaction_per_site_per_second": {"r²SCAN+rVV10": [6.3, 6.2, 6.2], "rev-vdW-DF2": [6.3, 6.2, 6.2], "optB88-vdW": [6.3, 6.2, 6.2], "spread": [0.0, 0.0, 0.0]}, "notes_on_the_results": {"doubts": ["The bound molecule has a bond far longer than in the gas (H–H, by 28%), so it's only loosely called whole."]}}}}